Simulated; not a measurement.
{"formula": "Ba2LaSnSe5", "space_group": "Cmc2_1", "property": "band gap", "method": {"name": "HSE06, without phonons or spin–orbit coupling, but for the values that name the coupling", "program": "dft", "known_error": "In our tests HSE06 closed several narrow gaps, of up to 0.3 eV, and an optical one of 0.75 eV. A zero can also be false where the real crystal has a lower symmetry."}, "notes": ["The calculation keeps the crystal's symmetry, so it could miss a gap that needs orbitals or charges to order, or atoms to pair."], "values": {"band_gap_eV": 0.0, "band_gap_with_spin_orbit_eV": 0.0}, "structure": {"cell": {"a": 4.659, "b": 18.804, "c": 12.882}, "sites": [["Ba", "4a", 0, 0.1142, 0], ["Ba", "4a", 0, 0.1259, 0.3684], ["La", "4a", 0, 0.2117, 0.6665], ["Sn", "4a", 0, 0.4515, 0.2349], ["Se", "4a", 0, 0.0455, 0.6418], ["Se", "4a", 0, 0.2912, 0.0183], ["Se", "4a", 0, 0.317, 0.32], ["Se", "4a", 0, 0.3645, 0.6819], ["Se", "4a", 0, 0.496, 0.9186]], "relaxed_in": "r²SCAN+rVV10", "starting_structure": "a calculated one from the Alexandria database"}, "ground_state": {"method": "r²SCAN+rVV10", "program": "dft", "energy_above_hull_meV_per_atom": 41, "band_gap_eV": 0.0, "band_gap_with_spin_orbit_eV": 0.0, "magnetic_order": "none"}, "notes_on_the_results": {"notes": ["When HSE06 is made self-consistent with spin–orbit coupling, there is still no gap."]}, "run_times": {"this_property": ["HSE06 single point with band energies (18 atoms, 24 k-points, bands at 6 k-points): 62 s on 32 vCPUs (AMD EPYC).", "r²SCAN+SOC single point with band energies (18 atoms, 81 k-points, with a search for the band edges over many further k-points): 3.4 min on 16 vCPUs (AMD EPYC).", "HSE06+SOC single point with band energies (18 atoms, 24 k-points, bands at 2 k-points): 18 min on 8 vCPUs (AMD EPYC).", "r²SCAN single point (18 atoms, 20 k-points): 24 s on 4 vCPUs (AMD EPYC).", "r²SCAN single point (18 atoms, 180 k-points): 33 s on 16 vCPUs (AMD EPYC).", "r²SCAN single point with band energies (18 atoms, 96 k-points, bands at 99 k-points): 55 s on 16 vCPUs (AMD EPYC).", "Together these used 4.3 vCPU-hours."]}}